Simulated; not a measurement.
{"series": "Core levels of the products of the adsorption of CF3COOH on bare silicides and aluminides", "what_changes": "the compound", "about": "These values are gathered from the members' own records, and the series may have further members that aren't given here. A pair of members is compared in the methods that have both. The methods disagree on it if two put it in opposite orders, each by more than any stated margin, and it's otherwise too close to tell if one is within that margin. Signs are counted likewise. A percentage is null where the mean size is within the margin. Agreement between methods doesn't show that they're right.", "quantities": [{"quantity": "O 1s binding energy from the Fermi level, in eV", "methods_and_checks": ["Plane-wave PAW DFT in VASP 6.6.1, as the difference of total energies with and without a core hole, corrected on a surface for the hole's periodic images. Each functional takes the same structure, which r²SCAN+rVV10 in our DFT code relaxed, mostly from a learned potential's proposal. Each element's binding energies are tied to one measured line, so the functionals' agreement on their size shows little, and it's their changes between members that test them. The runs have a frozen core, and on our test molecules r²SCAN's 2p shifts of Al, Si, P and S were on average 6 to 7% larger than all-electron PySCF's, by up to 0.6 eV, and some metals' were off by as large a share or more. A small shift whose initial- and final-state parts nearly cancel can be off by a larger one. A member with unlike atoms of an element gives the sort that its note names. Unless the quantity names an element, that atom can be of another element from one member to the next, as the one that binds comes first. Outside metals each face has its own zero, its vacuum level, so a change of binding energy between faces includes that of their potentials, and spectra wouldn't show it as it stands. Members can differ in their site and coverage, and their own records have the known errors."], "members": [{"member": "bare CoSi₂(111), ending in a Si–Co–Si trilayer", "note": "1s of O in OH, bonded to H, and to Si and Co of the surface; its sort is unchecked against measurements", "r²SCAN": 531.98, "RPBE": 531.94, "PBEsol": 532.05}, {"member": "bare NiSi(010), in the setting Pnma, whose b is the shortest axis", "note": "1s of O in C2F3O, bonded to C, and to Si of the surface; its sort is unchecked against measurements", "r²SCAN": 531.3, "RPBE": 531.28, "PBEsol": 531.46}]}, {"quantity": "shift from free CF3COOH's O bonded to H and C, in eV", "methods_and_checks": ["Plane-wave PAW DFT in VASP 6.6.1, as the difference of total energies with and without a core hole, corrected on a surface for the hole's periodic images. Each functional takes the same structure, which r²SCAN+rVV10 in our DFT code relaxed, mostly from a learned potential's proposal. Each element's binding energies are tied to one measured line, so the functionals' agreement on their size shows little, and it's their changes between members that test them. The runs have a frozen core, and on our test molecules r²SCAN's 2p shifts of Al, Si, P and S were on average 6 to 7% larger than all-electron PySCF's, by up to 0.6 eV, and some metals' were off by as large a share or more. A small shift whose initial- and final-state parts nearly cancel can be off by a larger one. A member with unlike atoms of an element gives the sort that its note names. Unless the quantity names an element, that atom can be of another element from one member to the next, as the one that binds comes first. Outside metals each face has its own zero, its vacuum level, so a change of binding energy between faces includes that of their potentials, and spectra wouldn't show it as it stands. Members can differ in their site and coverage, and their own records have the known errors."], "members": [{"member": "bare CoSi₂(111), ending in a Si–Co–Si trilayer", "note": "1s of O in OH, bonded to H, and to Si and Co of the surface; counted from free CF3COOH's O bonded to H and C; its sort is unchecked against measurements", "r²SCAN": -4.1, "RPBE": -4.17, "PBEsol": -4.07}, {"member": "bare NiSi(010), in the setting Pnma, whose b is the shortest axis", "note": "1s of O in OH, bonded to H, and to Si of the surface; counted from free CF3COOH's O bonded to H and C; its sort is unchecked against measurements", "r²SCAN": -5.38, "RPBE": -5.37, "PBEsol": -5.27}], "agreement": {"margin": 0.1, "all methods": {"on_each_member's_sign": {"agree": 2, "disagree": 0}, "on_each_pair's_order": {"agree": 1, "disagree": 0}}, "RPBE against r²SCAN": {"on_each_member's_sign": {"agree": 2, "disagree": 0}, "on_each_pair's_order": {"agree": 1, "disagree": 0}, "mean_difference": -0.03, "mean_absolute_difference_as_percent_of_the_mean_size": 0.8, "mean_absolute_difference_in_changes_between_members_as_percent_of_their_mean_size": 6.3}, "PBEsol against r²SCAN": {"on_each_member's_sign": {"agree": 2, "disagree": 0}, "on_each_pair's_order": {"agree": 1, "disagree": 0}, "mean_difference": 0.07, "mean_absolute_difference_as_percent_of_the_mean_size": 1.5, "mean_absolute_difference_in_changes_between_members_as_percent_of_their_mean_size": 6.3}}}, {"quantity": "C 1s binding energy from the Fermi level, in eV", "methods_and_checks": ["Plane-wave PAW DFT in VASP 6.6.1, as the difference of total energies with and without a core hole, corrected on a surface for the hole's periodic images. Each functional takes the same structure, which r²SCAN+rVV10 in our DFT code relaxed, mostly from a learned potential's proposal. Each element's binding energies are tied to one measured line, so the functionals' agreement on their size shows little, and it's their changes between members that test them. The runs have a frozen core, and on our test molecules r²SCAN's 2p shifts of Al, Si, P and S were on average 6 to 7% larger than all-electron PySCF's, by up to 0.6 eV, and some metals' were off by as large a share or more. A small shift whose initial- and final-state parts nearly cancel can be off by a larger one. A member with unlike atoms of an element gives the sort that its note names. Unless the quantity names an element, that atom can be of another element from one member to the next, as the one that binds comes first. Outside metals each face has its own zero, its vacuum level, so a change of binding energy between faces includes that of their potentials, and spectra wouldn't show it as it stands. Members can differ in their site and coverage, and their own records have the known errors."], "members": [{"member": "bare CoSi₂(111), ending in a Si–Co–Si trilayer", "note": "1s of C in C2F3O, bonded to O and C, and to Co of the surface; its sort is unchecked against measurements", "r²SCAN": 285.01, "RPBE": 284.97, "PBEsol": 285.17}, {"member": "bare NiSi(010), in the setting Pnma, whose b is the shortest axis", "note": "1s of C in C2F3O, bonded to O and C, and to Si and Ni of the surface; its sort is unchecked against measurements", "r²SCAN": 284.41, "RPBE": 284.44, "PBEsol": 284.64}], "agreement": {"margin": 0.1, "all methods": {"on_each_member's_sign": {"agree": 2, "disagree": 0}, "on_each_pair's_order": {"agree": 1, "disagree": 0}}, "RPBE against r²SCAN": {"on_each_member's_sign": {"agree": 2, "disagree": 0}, "on_each_pair's_order": {"agree": 1, "disagree": 0}, "mean_difference": -0.005, "mean_absolute_difference_as_percent_of_the_mean_size": 0.0, "mean_absolute_difference_in_changes_between_members_as_percent_of_their_mean_size": 11.7}, "PBEsol against r²SCAN": {"on_each_member's_sign": {"agree": 2, "disagree": 0}, "on_each_pair's_order": {"agree": 1, "disagree": 0}, "mean_difference": 0.195, "mean_absolute_difference_as_percent_of_the_mean_size": 0.1, "mean_absolute_difference_in_changes_between_members_as_percent_of_their_mean_size": 11.7}}}, {"quantity": "shift from free CF3COOH's C bonded to 2 O and C, in eV", "methods_and_checks": ["Plane-wave PAW DFT in VASP 6.6.1, as the difference of total energies with and without a core hole, corrected on a surface for the hole's periodic images. Each functional takes the same structure, which r²SCAN+rVV10 in our DFT code relaxed, mostly from a learned potential's proposal. Each element's binding energies are tied to one measured line, so the functionals' agreement on their size shows little, and it's their changes between members that test them. The runs have a frozen core, and on our test molecules r²SCAN's 2p shifts of Al, Si, P and S were on average 6 to 7% larger than all-electron PySCF's, by up to 0.6 eV, and some metals' were off by as large a share or more. A small shift whose initial- and final-state parts nearly cancel can be off by a larger one. A member with unlike atoms of an element gives the sort that its note names. Unless the quantity names an element, that atom can be of another element from one member to the next, as the one that binds comes first. Outside metals each face has its own zero, its vacuum level, so a change of binding energy between faces includes that of their potentials, and spectra wouldn't show it as it stands. Members can differ in their site and coverage, and their own records have the known errors."], "members": [{"member": "bare CoSi₂(111), ending in a Si–Co–Si trilayer", "note": "1s of C in C2F3O, bonded to O and C, and to Co of the surface; counted from free CF3COOH's C bonded to 2 O and C; its sort is unchecked against measurements", "r²SCAN": -6.09, "RPBE": -5.99, "PBEsol": -5.88}, {"member": "bare NiSi(010), in the setting Pnma, whose b is the shortest axis", "note": "1s of C in C2F3O, bonded to O and C, and to Si and Ni of the surface; counted from free CF3COOH's C bonded to 2 O and C; its sort is unchecked against measurements", "r²SCAN": -7.27, "RPBE": -7.03, "PBEsol": -6.87}], "agreement": {"margin": 0.1, "all methods": {"on_each_member's_sign": {"agree": 2, "disagree": 0}, "on_each_pair's_order": {"agree": 1, "disagree": 0}}, "RPBE against r²SCAN": {"on_each_member's_sign": {"agree": 2, "disagree": 0}, "on_each_pair's_order": {"agree": 1, "disagree": 0}, "mean_difference": 0.17, "mean_absolute_difference_as_percent_of_the_mean_size": 2.5, "mean_absolute_difference_in_changes_between_members_as_percent_of_their_mean_size": 11.9}, "PBEsol against r²SCAN": {"on_each_member's_sign": {"agree": 2, "disagree": 0}, "on_each_pair's_order": {"agree": 1, "disagree": 0}, "mean_difference": 0.305, "mean_absolute_difference_as_percent_of_the_mean_size": 4.6, "mean_absolute_difference_in_changes_between_members_as_percent_of_their_mean_size": 16.1}}}, {"quantity": "F 1s binding energy from the Fermi level, in eV", "methods_and_checks": ["Plane-wave PAW DFT in VASP 6.6.1, as the difference of total energies with and without a core hole, corrected on a surface for the hole's periodic images. Each functional takes the same structure, which r²SCAN+rVV10 in our DFT code relaxed, mostly from a learned potential's proposal. Each element's binding energies are tied to one measured line, so the functionals' agreement on their size shows little, and it's their changes between members that test them. The runs have a frozen core, and on our test molecules r²SCAN's 2p shifts of Al, Si, P and S were on average 6 to 7% larger than all-electron PySCF's, by up to 0.6 eV, and some metals' were off by as large a share or more. A small shift whose initial- and final-state parts nearly cancel can be off by a larger one. A member with unlike atoms of an element gives the sort that its note names. Unless the quantity names an element, that atom can be of another element from one member to the next, as the one that binds comes first. Outside metals each face has its own zero, its vacuum level, so a change of binding energy between faces includes that of their potentials, and spectra wouldn't show it as it stands. Members can differ in their site and coverage, and their own records have the known errors."], "members": [{"member": "bare CoSi₂(111), ending in a Si–Co–Si trilayer", "note": "1s of F in C2F3O, bonded to C; its sort is unchecked against measurements", "r²SCAN": 687.14, "RPBE": 687.08, "PBEsol": 687.14}, {"member": "bare NiSi(010), in the setting Pnma, whose b is the shortest axis", "note": "1s of F in C2F3O, bonded to C; its sort is unchecked against measurements", "r²SCAN": 686.75, "RPBE": 686.71, "PBEsol": 686.76}], "agreement": {"margin": 0.1, "all methods": {"on_each_member's_sign": {"agree": 2, "disagree": 0}, "on_each_pair's_order": {"agree": 1, "disagree": 0}}, "RPBE against r²SCAN": {"on_each_member's_sign": {"agree": 2, "disagree": 0}, "on_each_pair's_order": {"agree": 1, "disagree": 0}, "mean_difference": -0.05, "mean_absolute_difference_as_percent_of_the_mean_size": 0.0, "mean_absolute_difference_in_changes_between_members_as_percent_of_their_mean_size": 5.1}, "PBEsol against r²SCAN": {"on_each_member's_sign": {"agree": 2, "disagree": 0}, "on_each_pair's_order": {"agree": 1, "disagree": 0}, "mean_difference": 0.005, "mean_absolute_difference_as_percent_of_the_mean_size": 0.0, "mean_absolute_difference_in_changes_between_members_as_percent_of_their_mean_size": 2.6}}}, {"quantity": "shift from free CF3COOH's F bonded to C, in eV", "methods_and_checks": ["Plane-wave PAW DFT in VASP 6.6.1, as the difference of total energies with and without a core hole, corrected on a surface for the hole's periodic images. Each functional takes the same structure, which r²SCAN+rVV10 in our DFT code relaxed, mostly from a learned potential's proposal. Each element's binding energies are tied to one measured line, so the functionals' agreement on their size shows little, and it's their changes between members that test them. The runs have a frozen core, and on our test molecules r²SCAN's 2p shifts of Al, Si, P and S were on average 6 to 7% larger than all-electron PySCF's, by up to 0.6 eV, and some metals' were off by as large a share or more. A small shift whose initial- and final-state parts nearly cancel can be off by a larger one. A member with unlike atoms of an element gives the sort that its note names. Unless the quantity names an element, that atom can be of another element from one member to the next, as the one that binds comes first. Outside metals each face has its own zero, its vacuum level, so a change of binding energy between faces includes that of their potentials, and spectra wouldn't show it as it stands. Members can differ in their site and coverage, and their own records have the known errors."], "members": [{"member": "bare CoSi₂(111), ending in a Si–Co–Si trilayer", "note": "1s of F in C2F3O, bonded to C; counted from free CF3COOH's F bonded to C; its sort is unchecked against measurements", "r²SCAN": -2.14, "RPBE": -2.22, "PBEsol": -2.19}, {"member": "bare NiSi(010), in the setting Pnma, whose b is the shortest axis", "note": "1s of F in C2F3O, bonded to C; counted from free CF3COOH's F bonded to C; its sort is unchecked against measurements", "r²SCAN": -3.1, "RPBE": -3.11, "PBEsol": -3.05}], "agreement": {"margin": 0.1, "all methods": {"on_each_member's_sign": {"agree": 2, "disagree": 0}, "on_each_pair's_order": {"agree": 1, "disagree": 0}}, "RPBE against r²SCAN": {"on_each_member's_sign": {"agree": 2, "disagree": 0}, "on_each_pair's_order": {"agree": 1, "disagree": 0}, "mean_difference": -0.045, "mean_absolute_difference_as_percent_of_the_mean_size": 1.7, "mean_absolute_difference_in_changes_between_members_as_percent_of_their_mean_size": 7.3}, "PBEsol against r²SCAN": {"on_each_member's_sign": {"agree": 2, "disagree": 0}, "on_each_pair's_order": {"agree": 1, "disagree": 0}, "mean_difference": 0.0, "mean_absolute_difference_as_percent_of_the_mean_size": 1.9, "mean_absolute_difference_in_changes_between_members_as_percent_of_their_mean_size": 10.4}}}, {"quantity": "shift from free CF3COOH's O bonded to C, in eV", "methods_and_checks": ["Plane-wave PAW DFT in VASP 6.6.1, as the difference of total energies with and without a core hole, corrected on a surface for the hole's periodic images. Each functional takes the same structure, which r²SCAN+rVV10 in our DFT code relaxed, mostly from a learned potential's proposal. Each element's binding energies are tied to one measured line, so the functionals' agreement on their size shows little, and it's their changes between members that test them. The runs have a frozen core, and on our test molecules r²SCAN's 2p shifts of Al, Si, P and S were on average 6 to 7% larger than all-electron PySCF's, by up to 0.6 eV, and some metals' were off by as large a share or more. A small shift whose initial- and final-state parts nearly cancel can be off by a larger one. A member with unlike atoms of an element gives the sort that its note names. Unless the quantity names an element, that atom can be of another element from one member to the next, as the one that binds comes first. Outside metals each face has its own zero, its vacuum level, so a change of binding energy between faces includes that of their potentials, and spectra wouldn't show it as it stands. Members can differ in their site and coverage, and their own records have the known errors."], "members": [{"member": "bare CoSi₂(111), ending in a Si–Co–Si trilayer", "note": "1s of O in C2F3O, bonded to C, and to Si of the surface; counted from free CF3COOH's O bonded to C; its sort is unchecked against measurements", "r²SCAN": -2.39, "RPBE": -2.47, "PBEsol": -2.39}, {"member": "bare NiSi(010), in the setting Pnma, whose b is the shortest axis", "note": "1s of O in C2F3O, bonded to C, and to Si of the surface; counted from free CF3COOH's O bonded to C; its sort is unchecked against measurements", "RPBE": -3.46, "PBEsol": -3.29}]}, {"quantity": "shift from free CF3COOH's C bonded to 3 F and C, in eV", "methods_and_checks": ["Plane-wave PAW DFT in VASP 6.6.1, as the difference of total energies with and without a core hole, corrected on a surface for the hole's periodic images. Each functional takes the same structure, which r²SCAN+rVV10 in our DFT code relaxed, mostly from a learned potential's proposal. Each element's binding energies are tied to one measured line, so the functionals' agreement on their size shows little, and it's their changes between members that test them. The runs have a frozen core, and on our test molecules r²SCAN's 2p shifts of Al, Si, P and S were on average 6 to 7% larger than all-electron PySCF's, by up to 0.6 eV, and some metals' were off by as large a share or more. A small shift whose initial- and final-state parts nearly cancel can be off by a larger one. A member with unlike atoms of an element gives the sort that its note names. Unless the quantity names an element, that atom can be of another element from one member to the next, as the one that binds comes first. Outside metals each face has its own zero, its vacuum level, so a change of binding energy between faces includes that of their potentials, and spectra wouldn't show it as it stands. Members can differ in their site and coverage, and their own records have the known errors."], "members": [{"member": "bare CoSi₂(111), ending in a Si–Co–Si trilayer", "note": "1s of C in C2F3O, bonded to 3 F and C; counted from free CF3COOH's C bonded to 3 F and C; its sort is unchecked against measurements", "r²SCAN": -2.58, "RPBE": -2.65, "PBEsol": -2.62}, {"member": "bare NiSi(010), in the setting Pnma, whose b is the shortest axis", "note": "1s of C in C2F3O, bonded to 3 F and C; counted from free CF3COOH's C bonded to 3 F and C; its sort is unchecked against measurements", "r²SCAN": -3.49, "RPBE": -3.48, "PBEsol": -3.42}], "agreement": {"margin": 0.1, "all methods": {"on_each_member's_sign": {"agree": 2, "disagree": 0}, "on_each_pair's_order": {"agree": 1, "disagree": 0}}, "RPBE against r²SCAN": {"on_each_member's_sign": {"agree": 2, "disagree": 0}, "on_each_pair's_order": {"agree": 1, "disagree": 0}, "mean_difference": -0.03, "mean_absolute_difference_as_percent_of_the_mean_size": 1.3, "mean_absolute_difference_in_changes_between_members_as_percent_of_their_mean_size": 8.8}, "PBEsol against r²SCAN": {"on_each_member's_sign": {"agree": 2, "disagree": 0}, "on_each_pair's_order": {"agree": 1, "disagree": 0}, "mean_difference": 0.015, "mean_absolute_difference_as_percent_of_the_mean_size": 1.8, "mean_absolute_difference_in_changes_between_members_as_percent_of_their_mean_size": 12.1}}}, {"quantity": "shift from the substrate's own line, of a surface atom that the species has changed, in eV", "methods_and_checks": ["Plane-wave PAW DFT in VASP 6.6.1, as the difference of total energies with and without a core hole, corrected on a surface for the hole's periodic images. Each functional takes the same structure, which r²SCAN+rVV10 in our DFT code relaxed, mostly from a learned potential's proposal. Each element's binding energies are tied to one measured line, so the functionals' agreement on their size shows little, and it's their changes between members that test them. The runs have a frozen core, and on our test molecules r²SCAN's 2p shifts of Al, Si, P and S were on average 6 to 7% larger than all-electron PySCF's, by up to 0.6 eV, and some metals' were off by as large a share or more. A small shift whose initial- and final-state parts nearly cancel can be off by a larger one. A member with unlike atoms of an element gives the sort that its note names. Unless the quantity names an element, that atom can be of another element from one member to the next, as the one that binds comes first. Outside metals each face has its own zero, its vacuum level, so a change of binding energy between faces includes that of their potentials, and spectra wouldn't show it as it stands. Members can differ in their site and coverage, and their own records have the known errors."], "members": [{"member": "bare CoSi₂(111), ending in a Si–Co–Si trilayer", "note": "2p3/2 of surface Co bonded to 7 Si, and to C of the species; its sort is unchecked against measurements", "r²SCAN": 0.49, "RPBE": 0.45, "PBEsol": 0.44}, {"member": "bare NiSi(010), in the setting Pnma, whose b is the shortest axis", "note": "2p3/2 of surface Ni bonded to 4 Si, and to C of the species; its sort is unchecked against measurements", "r²SCAN": -0.7, "RPBE": -0.68, "PBEsol": -0.67}], "agreement": {"margin": 0.1, "all methods": {"on_each_member's_sign": {"agree": 2, "disagree": 0}, "on_each_pair's_order": {"agree": 1, "disagree": 0}}, "RPBE against r²SCAN": {"on_each_member's_sign": {"agree": 2, "disagree": 0}, "on_each_pair's_order": {"agree": 1, "disagree": 0}, "mean_difference": -0.01, "mean_absolute_difference_as_percent_of_the_mean_size": 5.0, "mean_absolute_difference_in_changes_between_members_as_percent_of_their_mean_size": 5.0}, "PBEsol against r²SCAN": {"on_each_member's_sign": {"agree": 2, "disagree": 0}, "on_each_pair's_order": {"agree": 1, "disagree": 0}, "mean_difference": -0.01, "mean_absolute_difference_as_percent_of_the_mean_size": 6.7, "mean_absolute_difference_in_changes_between_members_as_percent_of_their_mean_size": 6.7}}}]}